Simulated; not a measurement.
{"formula": "RuRhSi2", "space_group": "Cm", "property": "Mössbauer parameters", "of": {"nucleus": "99Ru"}, "method": {"name": "r²SCAN", "program": "dft", "known_error": "In our tests its isomer shifts missed 11 measured ones by 0.06 mm/s on average, of a range of 1.9."}, "notes": ["The parameters are for atoms at rest. Velocities are for the γ ray of 89.4 keV. The coupling is eQVzz, for the excited level's tabulated quadrupole moment Q of +231 mb (Stone, IAEA, INDC(NDS)-0833, 2021).", "The isomer shift is against Ru metal, from the density at the nucleus by a straight line that is fitted to the measured shifts of 11 sites. Four of those are complex ions, which we calculated in salts of our own choice. We haven't compared this nucleus's calculated couplings with measured ones."], "structure": {"cell": {"a": 8.74, "b": 2.872, "c": 4.196, "beta": 104.03}, "sites": [["Ru", "2a", 0, 0, 0], ["Rh", "2a", 0.2271, 0, 0.5985], ["Si", "2a", 0.4863, 0, 0.4826], ["Si", "2a", 0.7353, 0, 0.1081]], "relaxed_in": "r²SCAN", "starting_structure": "a calculated one from the Alexandria database"}, "values": {"sites": {"Ru": {"isomer_shift_mm_per_s": -0.44, "quadrupole_coupling_mm_per_s": -0.38, "Vzz_1e21_V_per_m2": -4.9, "asymmetry": 0.44, "Vzz_axis": "at 14° to its shortest bond (to Si)"}}}, "ground_state": {"method": "r²SCAN", "program": "dft", "energy_above_hull_meV_per_atom": 81, "magnetic_order": "none"}, "notes_on_the_results": {"notes": ["By Löwdin's projections, Ru's d orbitals hold 7.56 electrons, and dxy + dx²−y² − (dxz + dyz)/2 − dz² is −0.04, with z along the axis of Vzz. These counts move charge from anions to cations, so they compare only between sites with like neighbours, and to about 0.03 electron. A positive imbalance makes Vzz more positive, but uneven p orbitals, which aren't counted, often outweigh it."]}, "run_times": {"this_property": ["r²SCAN single point with electric field gradients, 2 runs (4 atoms): 27 s (8,100 k-points) and 56 s (21,296 k-points) on 16 vCPUs (AMD EPYC).", "r²SCAN single point (4 atoms, 4,680 k-points): 20 s on 16 vCPUs (AMD EPYC).", "Together these used 27 vCPU-minutes."]}}